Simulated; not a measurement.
{"formula": "Y2Ti2O7", "space_group": "Fd-3m", "property": "an insulator's band gap by Slater's half-occupation idea, a semilocal stand-in for GW", "method": {"name": "the DFT-1/2 method, starting from the crystal as relaxed in r²SCAN", "program": "VASP 6.6.1; Quantum ESPRESSO 7.5 for the free atoms' tabulated potentials", "run_in": "PBEsol-1/2", "in_general": "Ferreira, Marques and Teles's method (2008) adds to PBEsol the change in an atom's potential on losing half an electron, cut off to give the widest gap. It is self-consistent, without spin–orbit coupling. Quantum ESPRESSO's atomic code gives that change in the potential, and VASP the levels. Our own scripts trim the change, add it to the PAW data, choose the shells and radii, and find the band edges.", "caveats": ["Its base functional and its rule for d shells were kept here partly because the alternatives overshot measured gaps further, and this crystal may have been among those compared."]}, "values": {"band_gap_in_PBEsol-1/2_in_eV": 4.38, "excess_of_the_least_direct_gap_over_the_band_gap_in_PBEsol-1/2_in_eV": 0.1}, "structure": {"origin_choice": 2, "cell": {"a": 10.095}, "sites": [["Y", "16c", 0, 0, 0], ["Ti", "16d", 0.5, 0.5, 0.5], ["O", "8a", 0.125, 0.125, 0.125], ["O", "48f", 0.4204, 0.125, 0.125]], "relaxed_in": "r²SCAN", "starting_structure": "a measured one from the Crystallography Open Database"}, "notes_on_the_results": {"notes": ["Band gap in PBEsol-1/2, by VASP, on the structure that r²SCAN gave: 4.38 eV, indirect, from X to Γ. The least direct gap is 4.49 eV, at Γ.", "In plain PBEsol, the valence top's projection on the atoms' orbitals is 97% O p. Half an electron was taken from O 2p.", "The radius was scanned on a coarser k-mesh, where plain PBEsol gives a gap of 2.83 eV. With O 2p's potential cut off at 1.24, 1.45 and 1.70 Å, the gap is 4.20, 4.38 and 4.11 eV, so 1.43 Å was taken, at the peak of a curve through those.", "With the correction, the projection is 98% O p at the valence top, and 96% Ti d at the conduction bottom.", "Band gap in r²SCAN itself, by our DFT code in the ground state: 3.28 eV, indirect, from X to Γ."]}, "run_times": {"this_calculation": ["VASP, PBEsol-1/2 ground state and band-edge search, with the coarser runs that choose the correction (22 atoms, 4×4×4 k-mesh): 4.4 min on 16 vCPUs (AMD EPYC)."]}}